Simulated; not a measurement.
{"formula": "NaCaAsO4", "space_group": "Pnma", "property": "dielectric response", "method": {"name": "r²SCAN perturbation theory, at 0 K", "program": "dft", "known_error": "In our tests against measurements, in r²SCAN, electronic permittivities of main-group and closed-shell compounds were typically 4% too high (65 crystals), and static ones under 20 were 4% off (85, mostly measured at room temperature)."}, "notes": ["The indices and the reflectance, at normal incidence, hold well below the gap and above the vibrations, and the polarisability is by Clausius and Mossotti's relation. A single permittivity is a mean over directions, and the single index and the reflectance follow from the mean electronic permittivity. The principal indices are listed lowest first, and the birefringence is their spread.", "Tensors have x along a and y in the plane of a and b, and a Born tensor is that of the atom at its site's listed position, with a row for each direction of the field. An element's sites are numbered in the structure's order.", "The listed frequencies are harmonic, at Γ and transverse, with each degenerate set given once. Stability away from Γ wasn't calculated.", "The remaining notes are on the crystal's structure and ground state.", "The gap in r²SCAN is typically 20 to 30% too narrow, by our tests."], "caution": "The crystal's structure or ground state is in some doubt; see the notes after the results.", "structure": {"cell": {"a": 11.475, "b": 6.64, "c": 5.22}, "sites": [["Na", "4a", 0, 0, 0], ["Ca", "4c", 0.2198, 0.25, 0.4934], ["As", "4c", 0.4028, 0.25, 0.9307], ["O", "4c", 0.0399, 0.25, 0.6868], ["O", "4c", 0.397, 0.25, 0.2522], ["O", "8d", 0.1673, 0.5503, 0.2943]], "relaxed_in": "r²SCAN", "starting_structure": "a measured one from the Crystallography Open Database"}, "values": {"static_permittivity": 6.2, "electronic_permittivity": 2.67, "ionic_permittivity": 3.53, "refractive_index": 1.63, "principal_refractive_indices": [1.626, 1.632, 1.643], "birefringence": 0.017, "reflectance_below_the_gap": 0.058, "electronic_polarisability_Å3_per_formula_unit": 8.48, "static_permittivity_tensor": [[6.57, 0, 0], [0, 6.22, 0], [0, 0, 5.8]], "electronic_permittivity_tensor": [[2.7, 0, 0], [0, 2.64, 0], [0, 0, 2.66]], "born_charges_e": [{"site": "Na", "mean": 1.05, "tensor": [[0.93, -0.2, 0.05], [-0.14, 1.0, -0.08], [-0.03, 0.03, 1.23]]}, {"site": "Ca", "mean": 2.4, "tensor": [[2.65, 0, 0.02], [0, 2.44, 0], [-0.07, 0, 2.1]]}, {"site": "As", "mean": 3.12, "tensor": [[3.14, 0, -0.03], [0, 3.13, 0], [0.1, 0, 3.08]]}, {"site": "O1", "mean": -1.63, "tensor": [[-2.38, 0, -0.14], [0, -1.23, 0], [-0.05, 0, -1.27]]}, {"site": "O2", "mean": -1.58, "tensor": [[-1.36, 0, 0.2], [0, -1.17, 0], [0.26, 0, -2.23]]}, {"site": "O3", "mean": -1.68, "tensor": [[-1.5, 0.3, 0.26], [0.39, -2.08, -0.03], [0.26, -0.03, -1.46]]}], "infrared_active_frequencies_cm-1": [100, 122, 139, 163, 169, 169, 170, 180, 189, 198, 202, 225, 228, 244, 255, 278, 283, 286, 300, 302, 358, 370, 383, 395, 421, 422, 454, 468, 764, 805, 812, 825, 830, 841, 884], "permittivity_that_each_adds": [0.02, 0.0, 0.01, 0.3, 0.0, 0.01, 0.04, 0.36, 0.0, 0.04, 0.06, 0.01, 0.38, 0.03, 0.09, 0.36, 0.18, 0.16, 0.02, 0.22, 0.02, 0.37, 0.17, 0.02, 0.02, 0.04, 0.18, 0.04, 0.16, 0.07, 0.0, 0.06, 0.1, 0.01, 0.01], "other_optical_frequencies_cm-1": [77, 90, 91, 116, 121, 128, 132, 135, 146, 148, 154, 191, 195, 197, 202, 205, 207, 238, 256, 259, 267, 268, 280, 282, 298, 337, 348, 354, 365, 368, 379, 424, 427, 437, 456, 458, 491, 766, 777, 781, 799, 805, 820, 822, 830, 843], "highest_polar_longitudinal_frequency_cm-1": 899}, "ground_state": {"method": "r²SCAN", "program": "dft", "energy_above_hull_meV_per_atom": 0, "magnetic_order": "none"}, "notes_on_the_results": {"notes": ["Of the 3.53 that the ions add to the mean permittivity, 0.38 comes from the vibration at 228 cm⁻¹ (kinetic energy 53% Ca, 20% As, 14% O and 14% Na), 0.37 from that at 370 cm⁻¹ (84% O and 13% As) and 0.36 from that at 278 cm⁻¹ (59% Na, 27% Ca and 11% O). The lowest vibration that adds 0.1 or more is at 163 cm⁻¹ (80% Na and 11% As), and adds 0.30. The polar vibrations' mean frequency, weighted by what each adds and taken over inverse squares, is 256 cm⁻¹.", "The lowest optical vibration's kinetic energy is 35% As, 31% Na and 28% O, and the highest one's 79% O and 20% As.", "The structure's symmetry forbids piezoelectricity.", "The remaining notes are on the crystal's structure and ground state.", "Learned potentials relaxed some other structures of this formula and put them higher, and DFT didn't calculate them, so one may still be lower."]}, "run_times": {"this_property": ["r²SCAN DFPT Γ-point phonons, permittivity and Born charges with their ground state (28 atoms, 24 k-points, further k-points of its own for the field's response): 52 s on 16 vCPUs (AMD EPYC)."]}}